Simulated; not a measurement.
{"formula": "Y2Co", "space_group": "C2/m", "property": "orbital make-up of the electronic states", "method": {"name": "r²SCAN, with Löwdin's projections of the states", "program": "our DFT code", "known_error": "In our tests on 61 crystals, our DFT code and VASP agreed within 0.05 eV on a centre and 1 point on a share nine times in ten, but another choice of orbitals often changes a share by 10 to 60% of itself, and typically moves a centre by 0.1 eV, or by 0.3 for an early metal's d and 0.7 for a metal's p."}, "notes": ["Our DFT code projects the states on free atoms' orbitals, made orthogonal by Löwdin's method, and our own script averages over energy, so counts and shares are approximate.", "A shell's centre is the mean energy of the middle 80% of its filled states, over all its element's atoms, and its marks are the means around their 10% and 90% points. Its count includes its share of the bonds, so a formally empty shell has one too.", "Energies are from the Fermi level, and states are counted down to −12 eV, or −17 for Y 4d. A shell may have gaps between its marks, so its centre is a mean and needn't be a level. Weight in a distant band can pull a mark far out, and the centre too.", "Densities of states are of both spins, and are converged to about 5%, except beside narrow peaks and in dips. Those at the Fermi level are averaged over about 0.1 eV, so beside a steep edge they take in its tail.", "The rest of the states lies in shells that aren't named, such as most elements' outer s, or in no orbital, as between the atoms. Most metals' empty p shells aren't projected on, so their neighbours' counts and shares take in part of that weight.", "The d shell of Y is wide enough to take in part of the neighbours' states, so its weight in the filled states and at the Fermi level can be too high.", "The remaining notes are on the crystal's structure and ground state.", "r²SCAN puts the magnetic metals Cr, Fe and Co too low in energy beside many of their compounds, so one that has been made can seem unstable, most of all where that element is among its competing phases.", "r²SCAN can give a metal moments that are too large, or that the real one lacks, and can choose the wrong order."], "caution": "The crystal's structure or ground state is in some doubt; see the notes after the results.", "values": {"filled_shells": {"Y 4d": {"electrons_per_atom": 2.1, "centre_eV": -1.44, "lower_mark_eV": -3.0, "upper_mark_eV": -0.3}, "Co 3d": {"electrons_per_atom": 7.9, "centre_eV": -1.89, "lower_mark_eV": -2.9, "upper_mark_eV": -0.9}}, "states_at_the_fermi_level_per_eV_per_atom": 0.6, "mean_states_per_eV_per_atom_in_ranges_from_the_fermi_level": {"−1.5 to 0 eV": 1.22, "−0.3 to 0 eV": 0.62, "0 to 0.3 eV": 0.71, "0 to 1.5 eV": 0.99}, "shares_at_the_fermi_level_percent": {"Y 4d": 73, "Co 3d": 11, "the rest": 15}, "states_at_the_fermi_level_per_eV_per_atom_of_its_element": {"Y 4d": 0.66, "Co 3d": 0.2}}, "structure": {"cell": {"a": 12.48, "b": 3.602, "c": 8.14, "beta": 124.93}, "sites": [["Y", "4i", 0.0846, 0, 0.3954], ["Y", "4i", 0.3326, 0, 0.9234], ["Co", "4i", 0.3782, 0, 0.3067]], "relaxed_in": "r²SCAN", "starting_structure": "a calculated one from the Alexandria database"}, "ground_state": {"method": "r²SCAN", "program": "our DFT code", "energy_above_hull_meV_per_atom": 26, "magnetic_order": "antiferromagnetic"}, "notes_on_the_results": {"notes": ["Within 1.5 eV of the Fermi level the density of states, per eV and atom and averaged over about 0.1 eV, is highest (1.89) at the lower end of that range. Within 1.5 eV of the Fermi level it is lowest (0.54) at −0.10 eV.", "The remaining notes are on the crystal's structure and ground state.", "Learned potentials relaxed some other structures of this formula and put them higher, and DFT didn't calculate them, so one may still be lower."]}, "run_times": {"this_property": ["Our DFT code, r²SCAN single point with density of states (12 atoms, 300 k-points, 1,805-point k-mesh for the density of states, spin-polarised): 3.3 min on 16 vCPUs (AMD EPYC)."]}}